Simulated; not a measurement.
{"formula": "In3Si23", "space_group": "Pm-3n", "property": "relaxed structure and formation energy", "method": {"name": "r²SCAN", "program": "dft", "known_error": "On alloys and other crystals with few anions or none in our tests, it missed measured formation enthalpies by 0.05 eV per atom and volumes by 1.5% on average. Its competing phases and elements may have used one too. Put on one zero, their energies agreed within 0.13 meV per atom in nine of ten, but about one magnetic run in fifty ended in another state."}, "notes": ["A learned potential took the relaxation's first steps, and DFT finished it. No distortion of lower symmetry was looked for, except any that an order of spins or orbitals brings, so the crystal may be unstable against one.", "The hull is built from a list of measured and predicted phases of these elements, in the same method. Most of those were relaxed by a learned potential and then loosely by DFT, which in a few left the potential's cell as it was.", "The states at the Fermi level are averaged over about 0.1 eV.", "A label such as Si1 counts that element's sites, in the structure's order.", "Our list of phases has no other structure of this formula, so none was compared."], "structure": {"cell": {"a": 10.189}, "sites": [["In", "6c", 0.25, 0, 0.5], ["Si", "6d", 0.25, 0.5, 0], ["Si", "16i", 0.1842, 0.1842, 0.1842], ["Si", "24k", 0, 0.1173, 0.3074]], "relaxed_in": "r²SCAN", "before_relaxation": {"source": "a calculated one from the Alexandria database", "space_group": "Pm-3n", "cell": {"a": 10.216}, "sites": [["In", "6c", 0.25, 0, 0.5], ["Si", "6d", 0.25, 0.5, 0], ["Si", "16i", 0.1842, 0.1842, 0.1842], ["Si", "24k", 0, 0.1173, 0.3075]]}}, "values": {"formation_energy_eV_per_atom": 0.126, "energy_above_hull_meV_per_atom": 126, "cohesive_energy_eV_per_atom": 4.28, "band_gap_eV": 0.0, "states_at_fermi_level_per_eV_per_atom": 0.21, "unenhanced_sommerfeld_coefficient_mJ_per_K2_per_mol_of_atoms": 0.5, "density_g_per_cm3": 3.11, "volume_Å3_per_atom": 20.34, "magnetic_order": "none", "dimensions_of_bonding": 3, "is_polar": false, "nearest_neighbours_Å": {"Si–Si": 2.32, "In–Si": 3.43}, "neighbours": {"In": "8 Si at 3.43 Å", "Si1": "4 Si at 2.38 Å [tetrahedron]", "Si2": "4 Si (1 at 2.32 and 3 at 2.36 Å) [tetrahedron]", "Si3": "4 Si (2 at 2.36, 1 at 2.38 and 1 at 2.39 Å) [tetrahedron, angles 105 to 125°]"}, "lowest_mixture_of_other_formulas": [{"formula": "Si", "share_of_atoms": 0.885}, {"formula": "In", "share_of_atoms": 0.115}], "energy_above_that_mixture_meV_per_atom": 126}, "notes_on_the_results": {"notes": ["The formation energy is relative to tetragonal In and diamond Si.", "No lower state came from starting with parallel or opposed spins."]}, "run_times": {"relaxation_and_ground_state": ["The learned potential PET-MAD, first guess at the structure, which DFT may not use (52 atoms): 16 s on 4 vCPUs (AMD EPYC).", "r²SCAN single point, 8 runs: from 7 s (52 atoms, 32 k-points, light settings) to 41 s (104 atoms, 16 k-points, spin-polarised, light settings) on 16 vCPUs (AMD EPYC), summing to 2.7 min.", "r²SCAN relaxation, 2 runs (52 atoms): 13 s (5×5×5 k-mesh, 2 steps) and 19 s (54 k-points, 5 steps) on 16 vCPUs (AMD EPYC).", "r²SCAN single point with band energies (52 atoms, 54 k-points, bands at 19 k-points): 24 s on 16 vCPUs (AMD EPYC).", "Together these used 60 vCPU-minutes."]}}